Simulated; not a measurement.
{"formula": "La2RuAl", "space_group": "P6_3cm", "property": "Mössbauer parameters", "of": {"nucleus": "99Ru"}, "method": {"name": "r²SCAN", "program": "dft", "known_error": "In our tests its isomer shifts missed 11 measured ones by 0.06 mm/s on average, of a range of 1.9."}, "notes": ["The parameters are for atoms at rest. Velocities are for the γ ray of 89.4 keV. The coupling is eQVzz, for the excited level's tabulated quadrupole moment Q of +231 mb (Stone, IAEA, INDC(NDS)-0833, 2021).", "The isomer shift is against Ru metal, from the density at the nucleus by a straight line that is fitted to the measured shifts of 11 sites. Four of those are complex ions, which we calculated in salts of our own choice. We haven't compared this nucleus's calculated couplings with measured ones."], "structure": {"cell": {"a": 7.988, "c": 10.622}, "sites": [["La", "6c", 0.2628, 0, 0], ["La", "6c", 0.4113, 0, 0.2989], ["Ru", "6c", 0.3398, 0, 0.6499], ["Al", "2a", 0, 0, 0.2376], ["Al", "4b", "1/3", "2/3", 0.0889]], "relaxed_in": "r²SCAN", "starting_structure": "a guess, made by putting other elements into another crystal's structure, and relaxing or resizing it with learned potentials"}, "values": {"sites": {"Ru": {"isomer_shift_mm_per_s": -0.17, "quadrupole_coupling_mm_per_s": 1.72, "Vzz_1e21_V_per_m2": 22.2, "asymmetry": 0.12, "Vzz_axis": "towards a neighbouring La"}}}, "ground_state": {"method": "r²SCAN", "program": "dft", "energy_above_hull_meV_per_atom": 30, "magnetic_order": "none"}, "notes_on_the_results": {"notes": ["By Löwdin's projections, Ru's d orbitals hold 7.48 electrons, and dxy + dx²−y² − (dxz + dyz)/2 − dz² is +0.04, with z along the axis of Vzz. These counts move charge from anions to cations, so they compare only between sites with like neighbours, and to about 0.03 electron. A positive imbalance makes Vzz more positive, but uneven p orbitals, which aren't counted, often outweigh it."]}, "run_times": {"this_property": ["r²SCAN single point with electric field gradients, 2 runs (24 atoms): 33 s (245 k-points) and 81 s (384 k-points) on 16 vCPUs (Intel Xeon).", "r²SCAN single point (24 atoms, 245 k-points): 59 s on 16 vCPUs (Intel Xeon).", "Together these used 46 vCPU-minutes."]}}